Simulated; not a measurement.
{"formula": "AlAs", "crystal": "AlAs", "space_group": "F-43m", "property": "how much a point defect lowers the lattice thermal conductivity", "of": {"defect": "Co on Al's site", "site": "4a (0, 0, 0)", "charge": -1, "unpaired_electrons": 3, "guest's_distance_from_that_site_in_r²SCAN_Å": 0.0, "masses_amu": {"Co": 58.9, "Al": 27.0}, "1e20_per_cm3_as_percent_of_the_atoms": 0.23}, "series": ["Defects on Al's site in AlAs, at a charge of −1, as scatterers of heat", "Co on Al's site in AlAs, at each charge, as a scatterer of heat", "Co on Al's site in different crystals, at a charge of −1, as a scatterer of heat"], "method": {"programs": "VASP 6.6.1 for the forces, phono3py 4.13 for three-phonon scattering and the Boltzmann equation, FourPhonon 1.3 for four-phonon scattering, and our own scripts for the sum over the three lowest branches, isotope scattering (by Tamura's formula), relaxations, force constants and T-matrix", "steps": ["The defect's spin and starting structure were taken from a separate search of ours in VASP, among several structures. By that search's energies in r²SCAN, set against HSE06's band edges, this is its stable charge for Fermi levels from 0.63 to 2.09 eV above the valence-band top, in a gap of 2.09 eV.", "It was relaxed in r²SCAN in supercells of 64 and 216 sites, and from r²SCAN's structure in HSE06 and in PBEsol in 64, each at that method's own lattice constants, in a uniform background charge, with its spin held. Since one k-point can distort a defect in the small supercell, r²SCAN relaxed it there with 4 symmetric ones, and the force that one alone then leaves was taken out of the other two methods' relaxations. Its distances and stretching constants are given for the large supercell in r²SCAN, and for the small one in the other two. ", "In each of those, force constants were calculated for the guest and its first neighbours, and for any far-moved or spin-bearing atoms and their neighbours, by moves of ±0.02 Å, with symmetry used for equivalent atoms. In r²SCAN's small supercell that was done for the nearest 17 atoms, out to about the second neighbours, and every method takes the outer ones' part from there. HSE06 and PBEsol take the change from the small supercell to the large one from r²SCAN. Further out, to about 11 Å, the change in the force constants comes from the defect's strain and the pure crystal's third-order constants.", "Each phonon's rate of scattering is the T-matrix's, which holds to all orders for one defect in an endless crystal (after Mingo and others, 2010). It's averaged over the defect's orientations, multiplied by the concentration, and added to the phonon's other rates. A rate that is given for a frequency is a weighted mean over the phonons within about 12% of it, each scaled to it as the fourth power (or within about 20% and as the square, for the pure crystal's). So near a sharp resonance it can be far from the rate at that very frequency. Mass and bonds interfere, so their separate parts don't add up to the whole. A resonance here is a frequency at which one scattering channel's phase shift rises through an odd multiple of π/2, where that channel scatters as strongly as it can. It may be sharp or very broad, and is counted only if the shift goes on by at least 0.1π before it falls back. The shifts are found with the crystal's spectrum smoothed over about 0.2% of its highest frequency, so a resonance that needs a sharper feature of that spectrum, such as a flat band's edge, isn't counted. In 200 tests on coarser grids of frequencies and wavevectors, 96% gave the same result within 3%. In the others the lowest resonance moved by up to 60%, or was found on only one grid.", "The pure crystal was relaxed in each method, at 0 K and with no thermal expansion. HSE06's was relaxed in r²SCAN with the hybrid's change in the forces and stress added, as found in a supercell of 64 atoms.", "Its harmonic force constants come from moving each atom by ±0.02 Å, in r²SCAN in a supercell of 216 atoms. HSE06's and PBEsol's are those, plus the method's own difference from r²SCAN in 64 atoms. Each supercell has one k-point, away from Γ, and a cutoff of 420 eV. The dipoles' long-range part has VASP's Born charges in PBEsol, and the electronic permittivity in r²SCAN from our DFT code. It's multiplied by 0.99 in HSE06 and 0.89 in PBEsol, as fitted to their distant force constants.", "Its third- and fourth-order constants were fitted to the forces in small, randomly shaken supercells, in r²SCAN and in PBEsol. HSE06 has no fit of its own. It takes r²SCAN's, with the third order multiplied by 1.01, the ratio of the two methods' cubic forces in one shaken supercell.", "The conductivity is the lattice's alone, with three-phonon, four-phonon and natural isotope scattering, and is a mean over directions unless one is named. Relaxation times were summed over a mesh of 29,791 wavevectors, except in the three lowest branches, which our own script summed over 6,000 distinct ones that crowd towards Γ. There the three- and four-phonon rates are interpolated, with the three-phonon ones near Γ calculated on meshes two and four times as fine. For longer waves than were calculated, both are taken to fall as the square of the frequency. What the full solution of the Boltzmann equation adds to the relaxation times' result was taken from a mesh of 9,261 wavevectors, and the tunnelling between branches was added."], "known_error": "This method missed our pass mark against measurements at 300 K. For 11 impurities that give few free carriers, r²SCAN's added thermal resistivity is typically off by a factor of 1.6, either way, where the mark was 1.5. The worst three are off by 2.5 to 3, and the conductivity itself typically by 22%. Of 21 pairs of their samples that differ clearly, 15 are in the right order. A twelfth impurity gave no result. It's much worse for dopants that give free carriers. For five in Si, 3C-SiC and GaN, the measured added resistivity is typically four times r²SCAN's, and can be far more, probably because the carriers' own scattering is left out. So these values aren't those of a crystal with that many free carriers. The change in the force constants is cut off beyond the nearest atoms, in every method alike. Against r²SCAN's own forces for a frozen sound wave, on ten dopants, that put the bonds' part of the scattering off by about 10% in the middle of the acoustic band, and by a typical factor of 1.5 (2.7 at worst) at the lowest frequencies tested, either way. Against published calculations of 12 defects, r²SCAN's added resistivity is within 40% for nine. For three shallow dopants it's about two to four times smaller than theirs, which we haven't explained."}, "results": {"r²SCAN": {"mean_conductivity_at_300_K_without_free_carriers_W_per_m_K": {"pure": 99.9, "1e17 per cm³": 99.9, "1e18 per cm³": 99.0, "1e19 per cm³": 91.9, "1e20 per cm³": 60.6, "1e21 per cm³": 24.9}, "defects_per_cm3_that_lower_it_by": {"a tenth": 1.3e+19, "half": 1.8e+20}, "with_1e20_defects_per_cm3": {"fall_at_300_K_percent": 39, "added_thermal_resistivity_at_300_K_m_K_per_kW": 6.5, "conductivity_at_300_K_with_part_of_the_scattering_W_per_m_K": {"the change of mass alone": 72.3, "the change of the bonds alone": 79.5}, "other_conductivities_W_per_m_K": {"at 200 K": {"pure": 173, "with_defects": 87.3}, "at 400 K": {"pure": 68.4, "with_defects": 46.5}, "at 600 K": {"pure": 39.9, "with_defects": 31.2}, "with boundaries that limit free paths to 20 nm, at 300 K": {"pure": 9.52, "with_defects": 8.28}, "with boundaries that limit free paths to 100 nm, at 300 K": {"pure": 27.6, "with_defects": 20.3}, "with boundaries that limit free paths to 1000 nm, at 300 K": {"pure": 68.7, "with_defects": 41.7}}, "below_which_half_of_the_heat_is_carried_by_relaxation_times_at_300_K": {"frequency_THz": {"pure": 2.5}, "free_path_nm": {"pure": 350}}, "mean_scattering_rates_of_phonons_at_300_K_per_ns": {"0.5 THz": {"by_the_defects": 0.0071, "by_their_mass_alone": 0.0029, "by_their_bonds_alone": 0.0042, "in_the_pure_crystal": 1.0}, "1 THz": {"by_the_defects": 0.13, "by_their_mass_alone": 0.055, "by_their_bonds_alone": 0.074, "in_the_pure_crystal": 3.3}, "1.5 THz": {"by_the_defects": 0.87, "by_their_mass_alone": 0.38, "by_their_bonds_alone": 0.43, "in_the_pure_crystal": 4.8}, "2 THz": {"by_the_defects": 4.4, "by_their_mass_alone": 2.2, "by_their_bonds_alone": 1.7, "in_the_pure_crystal": 7.1}, "3 THz": {"by_the_defects": 29, "by_their_mass_alone": 15, "by_their_bonds_alone": 8.6, "in_the_pure_crystal": 18}, "4 THz": {"by_the_defects": 25, "by_their_mass_alone": 8.9, "by_their_bonds_alone": 12, "in_the_pure_crystal": 54}}}, "lowest_resonance": "none up to 4.5 THz, below which over 90% of the pure crystal's heat is carried", "the_guest's_neighbours": [{"to": "4 As", "distance_Å": 2.41, "stretching_constant_eV_per_Å2": 5.1}], "Al's_neighbours_in_the_pure_crystal": [{"to": "4 As", "distance_Å": 2.46, "stretching_constant_eV_per_Å2": 5.8}], "principal_stiffnesses_against_moving_that_atom_alone_eV_per_Å2": {"Co": [8.9, 8.9, 8.9], "Al in the pure crystal": [10.1, 10.1, 10.1]}}, "HSE06": {"mean_conductivity_at_300_K_without_free_carriers_W_per_m_K": {"pure": 99.6, "1e17 per cm³": 99.5, "1e18 per cm³": 98.5, "1e19 per cm³": 90.5, "1e20 per cm³": 57.7, "1e21 per cm³": 22.9}, "defects_per_cm3_that_lower_it_by": {"a tenth": 1.1e+19, "half": 1.5e+20}, "with_1e20_defects_per_cm3": {"fall_at_300_K_percent": 42, "added_thermal_resistivity_at_300_K_m_K_per_kW": 7.3, "conductivity_at_300_K_with_part_of_the_scattering_W_per_m_K": {"the change of mass alone": 72.8, "the change of the bonds alone": 75.7}, "other_conductivities_W_per_m_K": {"at 200 K": {"pure": 173, "with_defects": 82.8}, "at 400 K": {"pure": 68.3, "with_defects": 44.7}, "at 600 K": {"pure": 40.2, "with_defects": 30.3}, "with boundaries that limit free paths to 20 nm, at 300 K": {"pure": 9.58, "with_defects": 8.11}, "with boundaries that limit free paths to 100 nm, at 300 K": {"pure": 27.6, "with_defects": 19.4}, "with boundaries that limit free paths to 1000 nm, at 300 K": {"pure": 68.2, "with_defects": 39.5}}, "below_which_half_of_the_heat_is_carried_by_relaxation_times_at_300_K": {"frequency_THz": {"pure": 2.5}, "free_path_nm": {"pure": 360}}, "mean_scattering_rates_of_phonons_at_300_K_per_ns": {"0.5 THz": {"by_the_defects": 0.0092, "by_their_mass_alone": 0.0029, "by_their_bonds_alone": 0.0062, "in_the_pure_crystal": 1.1}, "1 THz": {"by_the_defects": 0.17, "by_their_mass_alone": 0.056, "by_their_bonds_alone": 0.11, "in_the_pure_crystal": 3.3}, "1.5 THz": {"by_the_defects": 1.2, "by_their_mass_alone": 0.39, "by_their_bonds_alone": 0.6, "in_the_pure_crystal": 4.5}, "2 THz": {"by_the_defects": 7.0, "by_their_mass_alone": 2.3, "by_their_bonds_alone": 2.5, "in_the_pure_crystal": 7.2}, "3 THz": {"by_the_defects": 37, "by_their_mass_alone": 15, "by_their_bonds_alone": 13, "in_the_pure_crystal": 19}, "4 THz": {"by_the_defects": 26, "by_their_mass_alone": 9.0, "by_their_bonds_alone": 13, "in_the_pure_crystal": 46}}}, "lowest_resonance": "none up to 4.5 THz, below which over 90% of the pure crystal's heat is carried", "the_guest's_neighbours": [{"to": "4 As", "distance_Å": 2.44, "stretching_constant_eV_per_Å2": 5.1}], "Al's_neighbours_in_the_pure_crystal": [{"to": "4 As", "distance_Å": 2.46, "stretching_constant_eV_per_Å2": 5.9}], "principal_stiffnesses_against_moving_that_atom_alone_eV_per_Å2": {"Co": [8.7, 8.7, 8.7], "Al in the pure crystal": [10.2, 10.2, 10.2]}}, "PBEsol": {"mean_conductivity_at_300_K_without_free_carriers_W_per_m_K": {"pure": 70.6, "1e17 per cm³": 70.6, "1e18 per cm³": 70.3, "1e19 per cm³": 67.5, "1e20 per cm³": 51.3, "1e21 per cm³": 23.4}, "defects_per_cm3_that_lower_it_by": {"a tenth": 2.5e+19, "half": 3.5e+20}, "with_1e20_defects_per_cm3": {"fall_at_300_K_percent": 27, "added_thermal_resistivity_at_300_K_m_K_per_kW": 5.3, "conductivity_at_300_K_with_part_of_the_scattering_W_per_m_K": {"the change of mass alone": 57.3, "the change of the bonds alone": 59.7}, "other_conductivities_W_per_m_K": {"at 200 K": {"pure": 122, "with_defects": 76.9}, "at 400 K": {"pure": 48.3, "with_defects": 38.1}, "at 600 K": {"pure": 28.2, "with_defects": 24.4}, "with boundaries that limit free paths to 20 nm, at 300 K": {"pure": 8.2, "with_defects": 7.23}, "with boundaries that limit free paths to 100 nm, at 300 K": {"pure": 21.5, "with_defects": 16.9}, "with boundaries that limit free paths to 1000 nm, at 300 K": {"pure": 47.8, "with_defects": 34.4}}, "below_which_half_of_the_heat_is_carried_by_relaxation_times_at_300_K": {"frequency_THz": {"pure": 2.1}, "free_path_nm": {"pure": 310}}, "mean_scattering_rates_of_phonons_at_300_K_per_ns": {"0.5 THz": {"by_the_defects": 0.0084, "by_their_mass_alone": 0.0037, "by_their_bonds_alone": 0.0048, "in_the_pure_crystal": 1.4}, "1 THz": {"by_the_defects": 0.17, "by_their_mass_alone": 0.074, "by_their_bonds_alone": 0.096, "in_the_pure_crystal": 3.4}, "1.5 THz": {"by_the_defects": 1.1, "by_their_mass_alone": 0.59, "by_their_bonds_alone": 0.64, "in_the_pure_crystal": 5.1}, "2 THz": {"by_the_defects": 5.7, "by_their_mass_alone": 4.9, "by_their_bonds_alone": 3.1, "in_the_pure_crystal": 14}, "3 THz": {"by_the_defects": 25, "by_their_mass_alone": 11, "by_their_bonds_alone": 14, "in_the_pure_crystal": 35}, "4 THz": {"by_the_defects": 30, "by_their_mass_alone": 8.0, "by_their_bonds_alone": 22, "in_the_pure_crystal": 43}}}, "lowest_resonance": "none up to 4.4 THz, below which over 90% of the pure crystal's heat is carried", "the_guest's_neighbours": [{"to": "4 As", "distance_Å": 2.35, "stretching_constant_eV_per_Å2": 5.7}], "Al's_neighbours_in_the_pure_crystal": [{"to": "4 As", "distance_Å": 2.46, "stretching_constant_eV_per_Å2": 5.8}], "principal_stiffnesses_against_moving_that_atom_alone_eV_per_Å2": {"Co": [9.7, 9.7, 9.7], "Al in the pure crystal": [9.6, 9.6, 9.6]}}}, "agreement": "At 300 K, 1e20 of these defects per cm³ lower the mean conductivity by 39% in r²SCAN, 42% in HSE06 and 27% in PBEsol. So the methods roughly agree on the added resistivity, whose largest value is 1.36 times the smallest. Beside that of the Al that it replaces, the guest's mean stiffness is 11% lower in r²SCAN, 14% lower in HSE06 and 1% higher in PBEsol. In every method the changes of mass and of the bonds scatter about equally. None of them has a resonance in the range that was searched.", "structure": {"host": {"cell_in_Å": {"r²SCAN": {"a": 5.677}, "HSE06": {"a": 5.676}, "PBEsol": {"a": 5.682}}, "sites_in_r²SCAN": [["Al", "4a", 0.0, 0.0, 0.0], ["As", "4c", 0.25, 0.25, 0.25]], "starting_structure": "a measured one from the Crystallography Open Database"}, "the_guest's_place_in_r²SCAN_as_fractions_of_the_cell": [0.0, 0.0, 0.0], "nearby_atoms_in_r²SCAN_in_Å_from_the_guest_with_x_along_a_and_y_in_the_plane_of_a_and_b": [["Co", 0.0, 0.0, 0.0], ["As", 1.39, 1.39, 1.39], ["As", -1.39, -1.39, 1.39], ["As", -1.39, 1.39, -1.39], ["As", 1.39, -1.39, -1.39], ["Al", 2.82, 2.82, 0.03], ["Al", -2.82, -2.82, 0.03], ["Al", -2.82, 0.02, -2.82], ["Al", -0.03, 2.82, -2.82], ["Al", 2.82, 0.02, 2.82], ["Al", -0.03, -2.82, 2.82], ["Al", 2.82, -2.82, -0.02], ["Al", 0.02, -2.82, -2.82], ["Al", 2.82, -0.03, -2.82], ["Al", -2.82, 2.82, -0.02], ["Al", -2.82, -0.03, 2.82], ["Al", 0.02, 2.82, 2.82]]}, "notes": {"on all the methods": ["These values are for this defect alone, spread at random, with no clusters or precipitates. The higher concentrations may be far more than the crystal can dissolve.", "A charged defect comes with free carriers or with other defects that balance its charge, and their own scattering is left out, as is any heat that carriers conduct. For a shallow dopant, the free carriers can scatter more than the dopant does.", "The charge's pull on the ions is included only within the supercell. In 16 tests in r²SCAN, carrying it on to 11 Å by Coulomb's law typically raised the added resistivity by about 10% (from −4 to +21%), so it's probably a little low here, unless other charges screen that pull. The rates at the lowest frequencies typically rose by half, and at most nearly threefold, while some others fell. In 56 more tests it moved the lowest resonance by over 10% in about a tenth, and at most by a factor of two.", "Scattering by the defect's spin, or by its hopping between equivalent distortions, is left out.", "Spin–orbit coupling is left out.", "In r²SCAN, the added resistivity at 1e20 per cm³ changes by 0.7% without the finest mesh of wavevectors, by relaxation times, and by 4.9% if the second neighbours' own force constants come from the strain alone.", "The pure crystal's own force constants and scattering rates were calculated once beforehand, in 100 core-hours, which the runs below leave out.", "VASP prints its BRMIX warning once in a charged cell's first, rough run, since that starts from neutral atoms' density. That one is harmless."]}, "run_times": ["r²SCAN relaxation in VASP, 2 runs (64 to 216 atoms): 510 to 2,580 s each on 32 vCPUs (AMD EPYC).", "r²SCAN relaxation in VASP (64 atoms): 184 s on 16 vCPUs (Intel Xeon).", "r²SCAN force constants in VASP (64 atoms): 1,208 s on 16 vCPUs (Intel Xeon).", "the change in the force constants, and the supercell's stability, 4 runs: 2 s each on 4 vCPUs (AMD EPYC, Intel Xeon).", "r²SCAN force constants in VASP, 2 runs (216 atoms): 2,610 to 3,580 s each on 32 vCPUs (AMD EPYC).", "the T-matrix, and the Boltzmann equation in phono3py, 3 runs: 245 to 424 s each on 16 vCPUs (AMD EPYC, Intel Xeon).", "the scattering's phase shifts, for any resonances, 3 runs: 78 to 98 s each on 16 vCPUs (AMD EPYC).", "HSE06 relaxation in VASP (64 atoms): 994 s on 16 vCPUs (AMD EPYC).", "HSE06 single point, with the orbitals' phases, in VASP (64 atoms): 416 s on 16 vCPUs (Intel Xeon).", "HSE06 force constants in VASP, 2 runs (64 atoms): 1,978 to 3,694 s each on 16 vCPUs (AMD EPYC, Intel Xeon).", "PBEsol relaxation in VASP (64 atoms): 174 s on 16 vCPUs (AMD EPYC).", "PBEsol force constants in VASP (64 atoms): 279 s on 16 vCPUs (AMD EPYC)."]}